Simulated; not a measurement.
{"formula": "Mg6Sn2Ge", "space_group": "P-3m1", "property": "dielectric response", "method": {"name": "r²SCAN perturbation theory, at 0 K", "program": "dft", "known_error": "In our tests against measurements, in r²SCAN, electronic permittivities of main-group and closed-shell compounds were typically 4% too high (65 crystals), and static ones from 20 to 40 were 16% off (20, mostly measured at room temperature)."}, "notes": ["The indices and the reflectance, at normal incidence, hold well below the gap and above the vibrations, and the polarisability is by Clausius and Mossotti's relation. A single permittivity is a mean over directions, and the single index and the reflectance follow from the mean electronic permittivity. The principal indices are listed lowest first, and the birefringence is their spread.", "Tensors have x along a and y in the plane of a and b, and a Born tensor is that of the atom at its site's listed position, with a row for each direction of the field. An element's sites are numbered in the structure's order.", "The listed frequencies are harmonic, at Γ and transverse, with each degenerate set given once. Stability away from Γ wasn't calculated.", "The remaining notes are on the crystal's structure and ground state.", "With spin–orbit coupling a gap in r²SCAN is usually too narrow, so it needn't be nearer the real one than the gap without."], "caution": "Some of these results are doubtful; see the notes after them.", "values": {"static_permittivity": 21.9, "electronic_permittivity": 14.8, "ionic_permittivity": 7.08, "refractive_index": 3.85, "principal_refractive_indices": [3.841, 3.841, 3.853], "birefringence": 0.012, "reflectance_below_the_gap": 0.345, "electronic_polarisability_Å3_per_formula_unit": 42.9, "static_permittivity_tensor": [[22.1, 0, 0], [0, 22.1, 0], [0, 0, 21.4]], "electronic_permittivity_tensor": [[14.8, 0, 0], [0, 14.8, 0], [0, 0, 14.8]], "born_charges_e": [{"site": "Mg1", "mean": 1.79, "tensor": [[1.8, 0, 0], [0, 1.8, 0], [0, 0, 1.76]]}, {"site": "Mg2", "mean": 1.88, "tensor": [[1.89, 0, 0], [0, 1.89, 0], [0, 0, 1.86]]}, {"site": "Mg3", "mean": 1.8, "tensor": [[1.78, 0, 0], [0, 1.78, 0], [0, 0, 1.83]]}, {"site": "Sn", "mean": -3.62, "tensor": [[-3.57, 0, 0], [0, -3.57, 0], [0, 0, -3.72]]}, {"site": "Ge", "mean": -3.71, "tensor": [[-3.82, 0, 0], [0, -3.82, 0], [0, 0, -3.47]]}], "infrared_active_frequencies_cm-1": [68, 135, 184, 200, 206, 210, 218, 274], "permittivity_that_each_adds": [0.0, 0.02, 3.18, 0.55, 1.58, 1.22, 0.51, 0.02], "other_optical_frequencies_cm-1": [58, 119, 199, 203, 226, 236, 237, 274], "highest_polar_longitudinal_frequency_cm-1": 275}, "structure": {"cell": {"a": 4.695, "c": 11.47}, "sites": [["Mg", "2c", 0, 0, 0.24], ["Mg", "2d", "1/3", "2/3", 0.076], ["Mg", "2d", "1/3", "2/3", 0.5848], ["Sn", "2d", "1/3", "2/3", 0.3293], ["Ge", "1a", 0, 0, 0]], "relaxed_in": "r²SCAN", "starting_structure": "a calculated one from the Materials Project"}, "ground_state": {"method": "r²SCAN", "program": "dft", "energy_above_hull_meV_per_atom": 14, "magnetic_order": "none"}, "notes_on_the_results": {"notes": ["The k-mesh may be coarse for the vibrations. It wasn't refined further, since a small error in their forces would change the static permittivity by under 4%.", "The least direct gap is only 0.62 eV in r²SCAN, whose gaps are usually too narrow, so the electronic permittivity and the figures that grow with it may be too large. In our tests r²SCAN's ε∞ was 7% above measurement in GaAs, but 29% in Cu₂O, whose band edge has d states.", "Of the 7.08 that the ions add to the mean permittivity, 3.18 comes from the vibration at 184 cm⁻¹ (kinetic energy 65% Mg and 33% Ge), 1.58 from that at 206 cm⁻¹ (74% Mg, 14% Ge and 12% Sn) and 1.22 from that at 210 cm⁻¹ (85% Mg and 15% Sn). The polar vibrations' mean frequency, weighted by what each adds and taken over inverse squares, is 196 cm⁻¹.", "The lowest optical vibration's kinetic energy is 78% Sn and 22% Mg, and the highest one's 88% Mg and 10% Ge.", "Spin–orbit coupling more than halves the gap in r²SCAN, so these values, which leave it out, may be far off.", "With so narrow a gap the electronic permittivity can be far off.", "The structure's symmetry forbids piezoelectricity.", "The remaining notes are on the crystal's structure and ground state.", "In r²SCAN, a gap as narrow as this crystal's is often half the real one, or less."]}, "run_times": {"this_property": ["r²SCAN DFPT Γ-point phonons, permittivity and Born charges with their ground state (9 atoms, 243 k-points, further k-points of its own for the field's response): 40 s on 16 vCPUs (AMD EPYC)."]}}